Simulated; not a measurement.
{"formula": "C15H18O3S", "space_group": "P2_1", "property": "Bader charges", "method": {"name": "r²SCAN+rVV10, with Bader's analysis of the density", "program": "our DFT code", "known_error": "In our tests on over 100 crystals, our DFT code's and VASP's mean charges of an element differed by 0.01 e in the median, and by about 0.3 e at most, in perchlorates, where our DFT code's match a calculation with all the electrons."}, "notes": ["Sites are numbered by element in the order of the structure's list, and are given only where an element's atoms differ by 0.05 e or more.", "A Bader charge is not an oxidation state: in a salt it's usually smaller, and in an alloy it also counts how the atoms share the space.", "Our own script averages the atoms' charges, and gives any maximum of the density on a bond between two like atoms of a non-metal or metalloid to those atoms.", "The remaining notes are on the crystal's structure and ground state.", "In a crystal of molecules, the gap in r²SCAN+rVV10 was typically 35 to 45% narrower than by G₀W₀ in our tests."], "structure": {"cell": {"a": 6.989, "b": 9.734, "c": 9.965, "beta": 106.27}, "sites": [["C", "2a", 0.0012, 0, 0.3307], ["C", "2a", 0.0426, 0.7001, 0.0394], ["C", "2a", 0.0697, 0.8533, 0.3755], ["C", "2a", 0.1, 0.3431, 0.1754], ["C", "2a", 0.1118, 0.2952, 0.0466], ["C", "2a", 0.1735, 0.0915, 0.4065], ["C", "2a", 0.2134, 0.4742, 0.3947], ["C", "2a", 0.2252, 0.8671, 0.5154], ["C", "2a", 0.2425, 0.431, 0.2573], ["C", "2a", 0.2695, 0.3406, -0.0014], ["C", "2a", 0.317, 0.0065, 0.5225], ["C", "2a", 0.3726, 0.0564, 0.3937], ["C", "2a", 0.403, 0.4726, 0.2071], ["C", "2a", 0.417, 0.4294, 0.0748], ["C", "2a", 0.4279, 0.9726, 0.9952], ["H", "2a", 0.0082, 0.1519, 0.8781], ["H", "2a", 0.024, 0.8119, 0.7858], ["H", "2a", 0.0332, 0.5144, 0.7822], ["H", "2a", 0.0489, 0.2836, 0.6176], ["H", "2a", 0.0807, 0.6192, 0.9754], ["H", "2a", 0.0569, 0.4617, 0.3895], ["H", "2a", 0.1319, 0.527, 0.6385], ["H", "2a", 0.1439, 0.8049, 0.3044], ["H", "2a", 0.1815, 0.7549, 0.088], ["H", "2a", 0.1448, 0.1968, 0.4294], ["H", "2a", 0.2529, 0.5811, 0.4202], ["H", "2a", 0.2793, 0.305, 0.8975], ["H", "2a", 0.3025, 0.411, 0.4805], ["H", "2a", 0.2775, 0.9452, 0.9344], ["H", "2a", 0.3889, 0.9775, 0.3209], ["H", "2a", 0.4275, 0.0836, 0.0108], ["H", "2a", 0.4606, 0.9229, 0.0972], ["H", "2a", 0.4822, 0.1379, 0.4125], ["O", "2a", 0.2615, 0.783, 0.6091], ["O", "2a", 0.2503, 0.0975, 0.7473], ["O", "2a", 0.4898, 0.7126, 0.3365], ["S", "2a", 0.4159, 0.0855, 0.6878]], "relaxed_in": "r²SCAN+rVV10", "starting_structure": "a measured one from the Crystallography Open Database"}, "values": {"mean_charges_e": {"C": 0.03, "H": 0.05, "O": -1.32, "S": 2.62}, "charges_of_unlike_sites_e": {"C1": 0.03, "C2": -0.03, "C3": -0.05, "C4": -0.03, "C5": -0.02, "C6": -0.02, "C7": -0.03, "C8": 1.08, "C9": 0.0, "C10": -0.04, "C11": -0.28, "C12": -0.05, "C13": -0.2, "C14": 0.01, "C15": 0.0, "H1": 0.05, "H2": 0.05, "H3": 0.02, "H4": 0.07, "H5": 0.02, "H6": 0.03, "H7": 0.05, "H8": 0.07, "H9": 0.03, "H10": 0.08, "H11": 0.05, "H12": 0.06, "H13": 0.04, "H14": 0.06, "H15": 0.08, "H16": 0.05, "H17": 0.01, "H18": 0.12, "O1": -1.21, "O2": -1.38, "O3": -1.38}, "mean_basin_volumes_Å3": {"C": 9.4, "H": 6.2, "O": 17.6, "S": 6.8}}, "ground_state": {"method": "r²SCAN+rVV10", "program": "our DFT code", "energy_above_hull_meV_per_atom": 183, "magnetic_order": "none"}, "notes_on_the_results": {"notes": ["The basins leave out 4% of the cell, where the density is under 0.001 electrons per bohr³."]}, "run_times": {"this_property": ["Our DFT code, r²SCAN+rVV10 single point with Bader charges (74 atoms, 60 k-points): 64 s on 16 vCPUs (Intel Xeon)."]}}